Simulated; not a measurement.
{"formula": "In2SiSeS2", "space_group": "C2/m", "property": "orbital make-up of the electronic states", "method": {"name": "r²SCAN+rVV10, with Löwdin's projections of the states", "program": "our DFT code", "known_error": "In our tests on 61 crystals, our DFT code and VASP agreed within 0.05 eV on a centre and 1 point on a share nine times in ten, but another choice of orbitals often changes a share by 10 to 60% of itself, and typically moves a centre by 0.1 eV, or by 0.3 for an early metal's d and 0.7 for a metal's p."}, "notes": ["Our DFT code projects the states on free atoms' orbitals, made orthogonal by Löwdin's method, and our own script averages over energy, so counts and shares are approximate.", "A shell's centre is the mean energy of the middle 80% of its filled states, over all its element's atoms, and its marks are the means around their 10% and 90% points. Its count includes its share of the bonds, so a formally empty shell has one too.", "Energies are from the valence-band top, and states are counted down to −17 eV. A shell may have gaps between its marks, so its centre is a mean and needn't be a level. Weight in a distant band can pull a mark far out, and the centre too.", "The shares of the highest filled and the lowest empty state are means over any states that are degenerate with them. Those within 0.3 eV can differ, since a flatter band nearby can outweigh that state.", "The rest of the states lies in shells that aren't named, such as most elements' outer s, or in no orbital, as between the atoms.", "These states are calculated without spin–orbit coupling, which would split In 5p and Se 4p."], "caution": "The crystal's structure or ground state is in some doubt; see the notes after the results.", "values": {"filled_shells": {"In 5s": {"electrons_per_atom": 1.8, "centre_eV": -3.37, "lower_mark_eV": -5.9, "upper_mark_eV": -0.7}, "In 5p": {"electrons_per_atom": 1.0, "centre_eV": null, "lower_mark_eV": null, "upper_mark_eV": -1.1}, "Si 3p": {"electrons_per_atom": 2.2, "centre_eV": null, "lower_mark_eV": null, "upper_mark_eV": -3.4}, "Se 4p": {"electrons_per_atom": 4.5, "centre_eV": -3.15, "lower_mark_eV": -6.0, "upper_mark_eV": -1.0}, "S 3p": {"electrons_per_atom": 4.6, "centre_eV": -3.73, "lower_mark_eV": -6.9, "upper_mark_eV": -1.7}}, "shares_within_0.3_eV_of_the_valence_band_top_percent": {"In 5s": 42, "Se 4p": 32, "S 3p": 12, "In 5p": 10, "Si 3p": 1, "the rest": 3}, "shares_within_0.3_eV_of_the_conduction_band_bottom_percent": {"In 5p": 57, "S 3p": 9, "Si 3p": 8, "Se 4p": 3, "In 5s": 3, "the rest": 20}, "shares_of_the_highest_filled_state_percent": {"In 5s": 44, "Se 4p": 31, "S 3p": 12, "In 5p": 9, "Si 3p": 1, "the rest": 3}, "shares_of_the_lowest_empty_state_percent": {"In 5p": 60, "Si 3p": 13, "S 3p": 3, "Se 4p": 3, "In 5s": 1, "the rest": 20}}, "structure": {"cell": {"a": 12.191, "b": 6.581, "c": 9.12, "beta": 121.09}, "sites": [["In", "4i", 0.1176, 0, 0.4053], ["In", "4i", 0.2938, 0, 0.1717], ["Si", "4i", 0.3899, 0, 0.8285], ["Se", "4i", 0.4097, 0, 0.5965], ["S", "4g", 0, 0.2542, 0], ["S", "4i", 0.1981, 0, 0.7644]], "relaxed_in": "r²SCAN+rVV10", "starting_structure": "a calculated one from the Open Quantum Materials Database"}, "ground_state": {"method": "r²SCAN+rVV10", "program": "our DFT code", "energy_above_hull_meV_per_atom": 132, "magnetic_order": "none"}, "notes_on_the_results": {"notes": ["Part of In 5p lies far down, among the s bands, which pull its lower mark down to −13.6 eV, and can pull its centre too, which comes out at −4.43 eV, so neither is given as a value.", "Part of Si 3p lies far down, among the s bands, which pull its lower mark down to −14.1 eV, and can pull its centre too, which comes out at −7.68 eV, so neither is given as a value.", "The remaining notes are on the crystal's structure and ground state.", "At its size, the gap in r²SCAN+rVV10 is typically 20 to 40% too narrow, by our tests, and can be under half the real one."]}, "run_times": {"this_property": ["Our DFT code, r²SCAN+rVV10 single point with density of states (12 atoms, 5×5×5 k-mesh, 10×10×10 k-mesh for the density of states): 51 s on 16 vCPUs (AMD EPYC)."]}}